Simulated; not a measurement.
{"formula": "V2Te2O9", "space_group": "Fdd2", "property": "effective masses", "method": {"name": "r²SCAN without spin–orbit coupling or phonons, as the bare bands' conductivity masses, averaged over each edge's carriers at 300 K", "program": "The DFT code and BoltzTraP2 26.3.1"}, "notes": ["A carrier's mass is the harmonic mean over directions.", "The distance to the next band is the least at one k-point, among the states within 0.1 eV of the edge.", "Values are capped at 50 mₑ. A heavier mass is only rough, and the interpolation's noise can make it far too light.", "Coordinates of k are in the reciprocal axes of the conventional cell.", "The remaining notes are on the crystal's structure and ground state.", "In our tests on thirteen oxides of pentavalent V, the gap in r²SCAN was from 13% narrower than the measured one to 30% wider, and more often wider."], "caution": "Some of these results are doubtful; see the notes after them.", "structure": {"cell": {"a": 6.82, "b": 28.246, "c": 7.191}, "sites": [["V", "16b", 0.0518, 0.1594, 0], ["Te", "16b", 0.0668, 0.2024, 0.4535], ["O", "8a", 0, 0, 0.1203], ["O", "16b", 0.0036, 0.0961, 0.2053], ["O", "16b", 0.0221, 0.3055, 0.7089], ["O", "16b", 0.035, 0.108, 0.8248], ["O", "16b", 0.1053, 0.2022, 0.8634]], "relaxed_in": "r²SCAN", "starting_structure": "a measured one from the Crystallography Open Database"}, "values": {"electron_mass_mₑ": 8.5, "electron_masses_by_direction_mₑ": {"along c": 5.1, "along a": 6.5, "along b": "over 50"}, "electron_density_of_states_mass_mₑ": 9.9, "effective_density_of_conduction_states_at_300_K_per_cm3": 7.8e+20, "conduction_bottom_at": "zone-boundary point k = (0.5, 0.5, 0.5)", "distance_to_the_next_conduction_band_eV": 0.02, "hole_mass_mₑ": 3.5, "hole_masses_by_direction_mₑ": {"along a": 1.9, "along c": 3.8, "along b": 16}, "hole_density_of_states_mass_mₑ": 6.0, "effective_density_of_valence_states_at_300_K_per_cm3": 3.7e+20, "valence_top_at": "zone-boundary point k = (0.5, 0.5, 0.5)", "distance_to_the_next_valence_band_eV": 0.02}, "ground_state": {"method": "r²SCAN", "program": "dft", "energy_above_hull_meV_per_atom": 0, "magnetic_order": "none"}, "notes_on_the_results": {"notes": ["Electrons, whose edge lies at the zone-boundary point k = (0.5, 0.5, 0.5): 5.08 mₑ along c, 6.46 along a and 460 along b, with a harmonic mean of 8.48. Their density-of-states mass, with all bands and valleys, is 9.89 mₑ. At the edge's own wavevector, the next band lies 0.24 eV higher. Among the states within 0.1 eV of the edge, that vertical distance falls to about 0.02 eV."], "on_the_method": {"known_error": "We have no test on bands as narrow as its electrons' and holes', whose masses depend strongly on the functional, and whose real carriers often hop as small polarons."}}, "run_times": {"this_property": ["r²SCAN single point with band energies, 5 runs (26 atoms, 25 k-points): from 14 s (bands at 37 k-points) to 78 s (bands at 320 k-points) on 16 vCPUs (AMD EPYC), summing to 4.0 min.", "r²SCAN single point with band energies (26 atoms, 25 k-points, bands at 2 k-points): 20 s on 4 vCPUs (AMD EPYC).", "BoltzTraP2, band interpolation and Boltzmann transport (26 atoms, 8 bands, 354 irreducible k-points): 5 s on 4 vCPUs (AMD EPYC).", "Together these used 66 vCPU-minutes."]}}